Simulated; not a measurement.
{"material": "amorphous P₀.₈Hf₀.₂O₁.₇₅N₀.₄₄ on 3C-SiC", "family": "amorphous insulators on silicon, germanium and other cubic channels", "design": {"channel": "3C-SiC", "host": "P", "guest": "Hf", "share": 0.2, "nitrogen": 0.2}, "what": "one cell of amorphous P₀.₈Hf₀.₂O₁.₇₅N₀.₄₄", "formula": "Hf7N16O60P28", "method": "Quenched from the melt with the learned potential PET-MAD, which also gave the vibrations, and relaxed with its cell in r²SCAN (our DFT code). The gap with vibrations is from one snapshot, so its difference from the gap at rest is noisy. A gap is at Γ. It passes over one filled level for every 20 anions, and up to as many empty ones that are spread over fewer than ten atoms. The optical permittivity is from r²SCAN in VASP.", "check_against_measurements": {"summary": "This method failed its check, against internal photoemission from one group on 12 channels and photoemission from seven groups on silicon. Between channels, a change in the insulator's conduction edge over the channel's valence edge was 0.68 eV off (root mean square), where 0.5 was allowed and predicting no change gives 0.70. A change of insulator was 0.69 eV off for electrons, against 0.64, and 0.87 for holes, against 0.92. Without silica, both were about twice as far off as predicting no change. Against internal photoemission, the conduction edges of insulators other than silica lay 0.5 eV too low on silicon, on average, and 0.5 eV too high on germanium. Barriers for holes were 0.7 eV too high on average, and Al₂O₃'s and HfO₂'s on silicon 0.9 to 2.3 eV too high. Nine of the alloy channels weren't compared, SiGe among them. The channel's gap, which the barrier for electrons subtracts, is unchecked, as are the density, the permittivity and the bonds.", "properties": {}}, "caveats": ["By our own rule, a cell is partly crystallised if its cations' strongest Bragg peak is over half a perfect crystal's. Glassy ones have 0.15 to 0.4 of it, and some lie between.", "The hybrid's gaps of these glasses can miss those of real films by about 2 eV either way. Silica's is 9.9 eV against a measured 8.9 (Afanas'ev and Stesmans, 2000)."], "quench_ps": 14.4, "partly_crystallised": false, "density_g_cm3": 3.358, "optical_permittivity_zz": 2.692, "gap_ev": {"r2scan": 4.322, "hse06": 5.356, "dielectric_dependent_pbe0": 7.264, "dielectric_dependent_pbe0_with_vibrations": 7.156}, "cations": {"Hf": {"anions_around": 6.0, "median_bond_angstrom": 2.13}, "P": {"anions_around": 4.0, "median_bond_angstrom": 1.568}}, "largest_force_left_ev_angstrom": 0.041, "structure_from_learned_potential": {"lattice_angstrom": [[11.818, 0.0, 0.0], [0.0, 11.818, 0.0], [0.0, 0.0, 11.818]], "sites_fractional": [["O", 0.8733, 0.5684, 0.5739], ["O", 0.5478, 0.9743, 0.881], ["O", 0.9022, 0.88, 0.9096], ["P", 0.0001, 0.9035, 0.399], ["N", 0.3513, 0.3379, 0.0413], ["P", 0.4489, 0.058, 0.8844], ["P", 0.4682, 0.2647, 0.0489], ["O", 0.0636, 0.3618, 0.2129], ["O", 0.2488, 0.579, 0.7371], ["O", 0.353, 0.1458, 0.5777], ["O", 0.8937, 0.4136, 0.3358], ["O", 0.0549, 0.2582, 0.7917], ["N", 0.7492, 0.4584, 0.0454], ["N", 0.4146, 0.4226, 0.7497], ["O", 0.5317, 0.2623, 0.627], ["P", 0.9469, 0.5577, 0.8434], ["P", 0.4732, 0.1934, 0.5394], ["O", 0.0723, 0.3527, 0.4285], ["O", 0.0406, 0.8931, 0.0983], ["P", 0.4285, 0.6905, 0.4266], ["O", 0.1185, 0.547, 0.521], ["P", 0.9403, 0.9138, 0.1647], ["P", 0.8847, 0.0075, 0.8813], ["P", 0.3665, 0.539, 0.7795], ["O", 0.3436, 0.6309, 0.3284], ["N", 0.5416, 0.0964, 0.4877], ["O", 0.1147, 0.1427, 0.2028], ["O", 0.7504, 0.5614, 0.3313], ["P", 0.7632, 0.801, 0.6773], ["O", 0.3262, 0.5378, 0.1387], ["N", 0.7017, 0.9895, 0.3822], ["O", 0.3289, 0.8224, 0.8347], ["Hf", 0.2961, 0.7448, 0.6886], ["O", 0.6194, 0.167, 0.2869], ["N", 0.067, 0.81, 0.4548], ["O", 0.0147, 0.6669, 0.8467], ["P", 0.404, 0.5513, 0.2417], ["N", 0.8963, 0.7899, 0.6657], ["Hf", 0.6345, 0.6826, 0.3211], ["N", 0.1488, 0.9301, 0.8751], ["O", 0.3168, 0.9346, 0.6303], ["Hf", 0.02, 0.8299, 0.792], ["N", 0.8012, 0.6806, 0.0152], ["N", 0.4403, 0.179, 0.1486], ["O", 0.1345, 0.3632, 0.6289], ["P", 0.2627, 0.8831, 0.9305], ["P", 0.3174, 0.0535, 0.6712], ["P", 0.595, 0.0638, 0.3717], ["Hf", 0.1919, 0.2735, 0.1166], ["O", 0.7138, 0.8874, 0.5799], ["O", 0.472, 0.1784, 0.9271], ["O", 0.4884, 0.7866, 0.366], ["P", 0.3379, 0.3448, 0.3746], ["O", 0.9551, 0.2138, 0.3237], ["P", 0.7432, 0.7822, 0.0712], ["P", 0.9964, 0.3392, 0.3168], ["O", 0.686, 0.3213, 0.8675], ["O", 0.3479, 0.0061, 0.9438], ["O", 0.4292, 0.2792, 0.4392], ["O", 0.2696, 0.8301, 0.0415], ["O", 0.71, 0.681, 0.6429], ["O", 0.9544, 0.6161, 0.3788], ["O", 0.6869, 0.4784, 0.6432], ["O", 0.5205, 0.5863, 0.2133], ["P", 0.7584, 0.8982, 0.4551], ["Hf", 0.0998, 0.1014, 0.8622], ["O", 0.6681, 0.7572, 0.1741], ["O", 0.0312, 0.4671, 0.785], ["N", 0.5754, 0.3362, 0.0534], ["O", 0.2646, 0.2835, 0.295], ["O", 0.9388, 0.8561, 0.2849], ["O", 0.2135, 0.1034, 0.7224], ["O", 0.8208, 0.8843, 0.1188], ["Hf", 0.0057, 0.6881, 0.5486], ["P", 0.8377, 0.5556, 0.0566], ["O", 0.1769, 0.4366, 0.0348], ["O", 0.9233, 0.0464, 0.2], ["O", 0.9187, 0.3442, 0.6436], ["O", 0.5046, 0.014, 0.2814], ["O", 0.9403, 0.5179, 0.9688], ["O", 0.351, 0.7156, 0.5233], ["O", 0.1266, 0.7533, 0.6696], ["P", 0.8775, 0.553, 0.3005], ["O", 0.5871, 0.4925, 0.8938], ["N", 0.8279, 0.5581, 0.7878], ["P", 0.5462, 0.103, 0.1837], ["N", 0.754, 0.0345, 0.8778], ["P", 0.7814, 0.5653, 0.663], ["O", 0.9608, 0.0132, 0.769], ["O", 0.7474, 0.7789, 0.4068], ["O", 0.9515, 0.0899, 0.9564], ["O", 0.6183, 0.0553, 0.0956], ["O", 0.5221, 0.6031, 0.4446], ["P", 0.6552, 0.4059, 0.9676], ["P", 0.1421, 0.4249, 0.515], ["P", 0.6772, 0.9265, 0.8761], ["P", 0.3017, 0.4622, 0.0216], ["O", 0.1734, 0.1822, 0.9868], ["Hf", 0.5828, 0.3933, 0.7479], ["N", 0.9041, 0.5639, 0.1734], ["O", 0.3416, 0.5407, 0.9279], ["O", 0.4231, 0.0735, 0.7547], ["O", 0.4106, 0.4337, 0.3083], ["O", 0.8848, 0.9325, 0.4698], ["O", 0.2693, 0.4091, 0.4709], ["P", 0.0186, 0.3517, 0.7151], ["O", 0.4347, 0.6469, 0.7536], ["N", 0.6911, 0.8374, 0.7812], ["P", 0.0203, 0.1009, 0.2757], ["N", 0.0562, 0.0229, 0.3745], ["O", 0.666, 0.8535, 0.9903]]}, "structure_after_r2scan": {"lattice_angstrom": [[11.756, -0.07, -0.09], [-0.07, 11.704, -0.218], [-0.09, -0.218, 11.866]], "sites_fractional": [["O", 0.8647, 0.5674, 0.5688], ["O", 0.5455, 0.9708, 0.8744], ["O", 0.9015, 0.8868, 0.9114], ["P", 0.9899, 0.9133, 0.3994], ["N", 0.3698, 0.3475, 0.0292], ["P", 0.4498, 0.0575, 0.8846], ["P", 0.4754, 0.2653, 0.0481], ["O", 0.1081, 0.3602, 0.2258], ["O", 0.2501, 0.578, 0.7288], ["O", 0.3601, 0.1507, 0.5801], ["O", 0.9128, 0.4128, 0.3091], ["O", 0.0558, 0.2704, 0.7953], ["N", 0.7594, 0.4553, 0.0566], ["N", 0.4189, 0.4273, 0.7523], ["O", 0.5432, 0.2556, 0.6506], ["P", 0.9423, 0.5657, 0.8391], ["P", 0.4817, 0.2028, 0.551], ["O", 0.0704, 0.3527, 0.4343], ["O", 0.0352, 0.8584, 0.0942], ["P", 0.4396, 0.6872, 0.4293], ["O", 0.1171, 0.5515, 0.5265], ["P", 0.9423, 0.9003, 0.1611], ["P", 0.8833, 0.0152, 0.8886], ["P", 0.3658, 0.5433, 0.7812], ["O", 0.349, 0.6255, 0.3331], ["N", 0.5512, 0.114, 0.4849], ["O", 0.1355, 0.1303, 0.1977], ["O", 0.7622, 0.5555, 0.3177], ["P", 0.7588, 0.806, 0.6701], ["O", 0.3264, 0.5403, 0.1384], ["N", 0.6677, 0.9657, 0.3705], ["O", 0.3229, 0.8318, 0.8299], ["Hf", 0.2954, 0.7457, 0.686], ["O", 0.603, 0.1481, 0.2704], ["N", 0.0494, 0.8253, 0.4683], ["O", 0.008, 0.6778, 0.8479], ["P", 0.4024, 0.5418, 0.2444], ["N", 0.8919, 0.7952, 0.6604], ["Hf", 0.641, 0.6717, 0.3145], ["N", 0.1451, 0.9411, 0.8728], ["O", 0.3147, 0.9388, 0.6241], ["Hf", 0.0159, 0.8378, 0.7897], ["N", 0.7982, 0.6781, 0.0115], ["N", 0.4166, 0.1883, 0.1445], ["O", 0.1355, 0.3668, 0.6316], ["P", 0.2585, 0.8922, 0.928], ["P", 0.3172, 0.0588, 0.6691], ["P", 0.5763, 0.0592, 0.3675], ["Hf", 0.2273, 0.2591, 0.121], ["O", 0.7078, 0.8895, 0.573], ["O", 0.48, 0.1791, 0.9287], ["O", 0.4984, 0.7804, 0.3659], ["P", 0.342, 0.3396, 0.3936], ["O", 0.9707, 0.2147, 0.3021], ["P", 0.7377, 0.7792, 0.0687], ["P", 0.0183, 0.3393, 0.3096], ["O", 0.6952, 0.3213, 0.8745], ["O", 0.3469, 0.013, 0.944], ["O", 0.4444, 0.3075, 0.4699], ["O", 0.2659, 0.8386, 0.0363], ["O", 0.7033, 0.684, 0.6363], ["O", 0.9631, 0.6144, 0.3787], ["O", 0.6774, 0.4791, 0.6439], ["O", 0.5232, 0.5648, 0.2184], ["P", 0.7471, 0.8971, 0.4472], ["Hf", 0.0983, 0.1127, 0.8587], ["O", 0.6631, 0.7509, 0.1693], ["O", 0.0282, 0.4791, 0.7769], ["N", 0.5948, 0.3149, 0.0683], ["O", 0.2782, 0.2474, 0.3345], ["O", 0.9376, 0.8543, 0.2837], ["O", 0.2128, 0.1107, 0.7183], ["O", 0.8156, 0.883, 0.12], ["Hf", 0.9995, 0.6913, 0.5464], ["P", 0.8448, 0.5583, 0.0547], ["O", 0.183, 0.4209, 0.0351], ["O", 0.94, 0.0376, 0.1857], ["O", 0.9186, 0.3397, 0.6406], ["O", 0.4611, 0.0216, 0.2938], ["O", 0.9392, 0.5204, 0.9606], ["O", 0.3645, 0.7168, 0.5264], ["O", 0.1247, 0.7553, 0.671], ["P", 0.8905, 0.5534, 0.2905], ["O", 0.5805, 0.4789, 0.9214], ["N", 0.8219, 0.5645, 0.783], ["P", 0.5036, 0.0901, 0.1854], ["N", 0.7508, 0.0386, 0.8958], ["P", 0.7741, 0.568, 0.658], ["O", 0.9518, 0.0206, 0.7728], ["O", 0.7552, 0.7729, 0.4044], ["O", 0.9555, 0.1007, 0.9608], ["O", 0.549, 0.0195, 0.0932], ["O", 0.5321, 0.5986, 0.445], ["P", 0.6628, 0.3956, 0.9825], ["P", 0.143, 0.429, 0.5205], ["P", 0.6756, 0.9274, 0.8789], ["P", 0.3026, 0.4627, 0.0179], ["O", 0.1856, 0.1814, 0.9856], ["Hf", 0.5862, 0.3977, 0.7609], ["N", 0.9193, 0.5782, 0.1672], ["O", 0.3287, 0.546, 0.9264], ["O", 0.4216, 0.0755, 0.7571], ["O", 0.3927, 0.4207, 0.3028], ["O", 0.8683, 0.9547, 0.4544], ["O", 0.2699, 0.4179, 0.4773], ["P", 0.0186, 0.3568, 0.7131], ["O", 0.4336, 0.6539, 0.763], ["N", 0.6918, 0.8466, 0.7751], ["P", 0.0352, 0.0965, 0.2652], ["N", 0.0567, 0.0266, 0.3712], ["O", 0.6617, 0.848, 0.9855]]}, "run_times": ["r²SCAN and HSE06 on the channel's crystal in our DFT code (8 atoms): 9 s on 16 vCPUs (AMD EPYC).", "melt, quench and vibrations of the glass with PET-MAD, 6 runs (111 atoms): 1,717 to 2,786 s each on 4 vCPUs (AMD EPYC).", "r²SCAN relaxation of the glass in our DFT code, 4 runs (111 atoms): 376 to 580 s each on 16 vCPUs (AMD EPYC).", "levels of the glass in our DFT code, once with HSE06 and twice with dielectric-dependent PBE0, 4 runs (111 atoms): 298 to 375 s each on 16 vCPUs (AMD EPYC, Intel Xeon).", "r²SCAN relaxation of the glass in our DFT code, with no result, 2 runs: 558 to 807 s each on 16 vCPUs (AMD EPYC).", "melt and quench of the insulator on the channel with PET-MAD, 10 runs (244 atoms): 829 to 1,654 s each on 16 vCPUs (AMD EPYC, Intel Xeon).", "r²SCAN relaxation of the stack in our DFT code, 10 runs (244 atoms): 167 to 463 s each on 16 vCPUs (AMD EPYC, Intel Xeon)."]}